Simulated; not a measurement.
{"formula": "LaYRhGa", "space_group": "Amm2", "property": "plasma frequency and Fermi velocity", "method": {"name": "r²SCAN", "program": "The DFT code and BoltzTraP2 26.3.1", "known_error": "In our tests on 28 metals, its plasma frequencies missed the measured ones by 13% in the median and were mostly too high, most of all in the magnets Fe and FeSn, at 1.7 and 2.6 times the measured."}, "notes": ["BoltzTraP2 interpolated the bands from 360 irreducible k-points. The sums over the Fermi surface are at 300 K, without spin–orbit coupling. The plasma frequency is Drude's, unscreened. All electrons are taken to have one mean free path λ, which isn't calculated. Correlations that make electrons heavier are left out."], "values": {"plasma_frequency_eV": 3.51, "rms_fermi_velocity_1e5_m_per_s": 3.88, "resistivity_times_mean_free_path_1e-16_ohm_m2": 16.9, "lowest_plasma_frequency_eV": 2.79, "highest_plasma_frequency_eV": 4.16, "resistivity_times_mean_free_path_along_best_axis_1e-16_ohm_m2": 12.5, "resistivity_times_mean_free_path_along_worst_axis_1e-16_ohm_m2": 22.5}, "structure": {"cell": {"a": 4.394, "b": 4.394, "c": 10.049}, "sites": [["La", "2a", 0, 0, 0], ["Y", "2b", 0.5, 0, 0.2942], ["Rh", "2a", 0, 0, 0.7457], ["Ga", "2b", 0.5, 0, 0.598]], "relaxed_in": "r²SCAN", "starting_structure": "a calculated one from the Alexandria database"}, "ground_state": {"method": "r²SCAN", "program": "dft", "energy_above_hull_meV_per_atom": 51, "magnetic_order": "none"}, "notes_on_the_results": {"notes": ["The plasma frequency is 4.16 eV along b, 3.45 along a and 2.79 along c, with a root mean square of 3.51. On their own k-mesh, these sums have 0.76 states per eV and atom at the Fermi level.", "The resistivity times λ is 12.5 × 10⁻¹⁶ Ω m² along b, 18.9 along a and 22.5 along c, with a harmonic mean of 16.9."]}, "run_times": {"this_property": ["r²SCAN single point with band energies, 3 runs (4 atoms, 480 k-points): from 18 s (bands at 150 k-points) to 30 s (bands at 320 k-points) on 4 vCPUs (AMD EPYC), summing to 69 s.", "BoltzTraP2, band interpolation and Boltzmann transport, 2 runs (4 atoms, 4 bands): 4 s (150 irreducible k-points) and 4 s (360 irreducible k-points) on 4 vCPUs (Intel Xeon).", "Together these used 5.1 vCPU-minutes."]}}